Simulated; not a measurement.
{"formula": "Ba2Au3InAl4", "space_group": "P-4m2", "property": "optical response and colour of a metal", "method": {"name": "r²SCAN", "program": "dft", "known_error": "In our tests on 21 metals, its reflectance near 633 nm missed the measured one by 4 percentage points in the median, but by 19 to 28 in copper, TiN and AuAl₂, and in an earlier test by 38 in VN."}, "notes": ["The spectrum is that of independent particles, without local fields or spin–orbit coupling. The free electrons' damping isn't calculated, but taken as 0.1 eV. The transitions between bands are smeared by 0.1 eV, and their lifetimes, which would smooth peaks and dips, are left out.", "A reflectance is a flat surface's at normal incidence, and the colour is that of its mirror reflection in daylight. They and ε are means over polarisations. The film is free-standing and has that mean ε, and the sunlight is AM1.5G. The sphere is far smaller than the wavelength, and a value for a range is a mean over photon energy.", "r²SCAN puts the filled d bands of Au too high, so any transitions from them begin too low, in a true metal by some tenths of an eV.", "The lowest plasmon is taken as the first energy at which ε₁ rises through zero with an ε₂ under 2, or under 5 if that zero is sharp. The strongest peak of energy loss can lie far higher. Over 8 eV ε₁ often grazes zero, so the plasmon can be many eV wide, and another zero could have counted. Its energy hasn't been tested against measurement."], "values": {"unscreened_plasma_energy_of_free_electrons_eV": 4.26, "least_unscreened_plasma_energy_over_polarisations_eV": 2.71, "polarisation_of_plasmon_and_onset": "across c", "lowest_plasmon_eV": 11.35, "interband_onset_eV": null, "reflectance_percent": {"450 nm": 48, "550 nm": 59, "633 nm": 61, "650 nm": 62}, "permittivity_at_633_nm": {"ε1": -7.0, "ε2": 16}, "interband_ε2": {"0.5 eV": 61, "0.75 eV": 34, "1 eV": 32, "1.25 eV": 22, "1.5 eV": 21, "2 eV": 16, "3 eV": 10, "5 eV": 5.6}, "plasmonic_quality_−ε1/ε2_at_633_nm": 0.43, "colour_CIELAB": {"L*": 81, "a*": -1, "b*": 9, "C*": 9}, "sunlight_absorbed_by_an_opaque_piece_percent": 38, "daylight_through_a_10_nm_film_percent": 30, "width_of_hyperbolic_range_eV": 0.0, "absorption_of_a_small_sphere_in_water_um2_per_um3": {"400 to 700 nm": 21, "700 to 1350 nm": 5.7}, "mean_interband_ε2_from_800_to_2500_nm": 31}, "structure": {"cell": {"a": 4.609, "c": 11.003}, "sites": [["Ba", "2g", 0, 0.5, 0.2539], ["Au", "1a", 0, 0, 0], ["Au", "2g", 0, 0.5, 0.6188], ["In", "1b", 0.5, 0.5, 0], ["Al", "1c", 0.5, 0.5, 0.5], ["Al", "1d", 0, 0, 0.5], ["Al", "2g", 0, 0.5, 0.8588]], "relaxed_in": "r²SCAN", "starting_structure": "a calculated one from the Alexandria database"}, "ground_state": {"method": "r²SCAN", "program": "dft", "energy_above_hull_meV_per_atom": 54, "magnetic_order": "none"}, "notes_on_the_results": {"notes": ["The free electrons' plasma energy is 4.26 eV (4.8 across c and 2.7 along c). The plasmon is given for light polarised across c, where the crystal conducts best. That polarisation's ε₁ first rises through zero at 1.59 eV, but with an ε₂ of 23 that is too damped to count as a plasmon. The lowest zero that is sharp, or has little loss, is the plasmon at 11.35 eV.", "For light polarised across c, the ε₂ of the transitions between bands is already over 1 at 0.3 eV, the lowest energy that is looked at, so no onset is given. A clear window, in which it stays under 1 just above the plasmon, is looked for only where the plasmon lies under 5 eV.", "At 633 nm, depending on the polarisation, it reflects 60% across c and 63% along c, a contrast of 3 points.", "The absorption of a small sphere of it in water has no strong, clear peak between 0.5 and 5 eV, but rises to 88 μm² per μm³ by 5 eV. The sphere's plasmon needs ε₁ near −3.5 and a small ε₂.", "From 2.59 eV to 3.87 eV, ε₁ is negative for one polarisation and positive for another. But to count as hyperbolic it has to be larger in size than ε₂ in both, and no such range is 0.05 eV wide. Within that stretch it comes nearest at 3.68 eV, where ε is −3.4 + 7.9i across c and 2.6 + 9.6i along c."]}, "run_times": {"this_property": ["r²SCAN single point with independent-particle optics (10 atoms, 256 k-points, 128-point k-mesh for the optics, 130 bands, k·p interpolation between the k-points): 1.9 min on 4 vCPUs (AMD EPYC)."]}}